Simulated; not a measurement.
{"material": "amorphous Si₅₇P₁₆Ti₁₅La₁₂ oxide", "family": "silicate glasses and oxynitrides", "design": {"base": "Si", "second": "Ti", "second_percent": 15, "third": "P", "third_percent": 16, "fourth": "La", "fourth_percent": 12, "nitrogen": 0}, "nominal_atomic_percent": {"La": 3.97, "O": 66.89, "P": 5.3, "Si": 18.87, "Ti": 4.97}, "method": "One cell of this glass, which learned potentials quenched from the melt and DFT then relaxed. One cell's values scatter about the glass's. Springs kept the hot anions from pairing. So fast a quench leaves more disorder than a real glass has, and the composition may really crystallise or unmix. VASP then calculated the cells in r²SCAN+rVV10 at one k-point, without spin. A cell counts as relaxed if no force is over 0.15 eV/Å. A learned potential proposes how the ions follow a strain or a field, and directions in which it slides are pinned. That can leave one cell's modulus a fifth too high. The moduli are Voigt's averages, an upper bound. Neighbours are counted within 1.32 times the cation's usual distance to its three nearest anions, and their means are over the cations. The mean bond length averages each kind of bond's median. The formation energy is from the elements' crystals and molecules, whose runs had their own cutoff and k-meshes, with no correction. The electrons' responses are plain r²SCAN's. The spectrum is of independent electrons on a finer mesh, with the empty bands raised by HSE06's shift. Tauc's line is fitted where α is 30,000 to 200,000 per cm, and no gap is given where it ends well below the cells' lowest transitions. The index is at 633 nm, from ε∞ in a finite field, with that spectrum's dispersion.", "check_against_measurements": {"summary": "Against measurements on dense films and bulk glasses of oxides and oxynitrides, this method's mean error, and its root-mean-square error in a change, were: density 1% low and 5% (45 cases); Young's modulus 18% low and 21% (29 cases); index 1% high and 3% (34 cases); dielectric constant κ 3% low and 37% (76 cases); Tauc gap 13% low and 23% (31 cases, and 1 with no value). Over amorphous materials of all sorts, they were 1% high and 2% for 50 bond lengths, and 1% high and 13% for 53 coordination numbers. No formation energy or thermal conductivity was compared.", "properties": {"density": {"bar": "met", "least_change_taken_as_resolved": "12%"}, "Young's modulus": {"bar": "missed, with an error in a change of 21% (23% among films), against a bar of 11% and 64% for predicting no change", "least_change_taken_as_resolved": "26%"}, "refractive index": {"bar": "missed, with an error in a change of 4.1% among films, against a bar of 3.5% and 19% for predicting no change", "least_change_taken_as_resolved": "7%"}, "dielectric constant κ": {"bar": "missed, with an error in a change of 37% (45% among films), against a bar of 15% and 90% for predicting no change", "least_change_taken_as_resolved": "57%"}, "Tauc gap": {"bar": "missed, with an error in a change of 23%, against a bar of 9% and 39% for predicting no change", "least_change_taken_as_resolved": "26%"}, "mean bond length": {"bar": "missed, with an error in a change of 2.7% among films, against a bar of 2% and 22% for predicting no change", "least_change_taken_as_resolved": "4%"}, "mean coordination number": {"bar": "missed, with an error in a change of 13% (15% among films), against a bar of 10% and 69% for predicting no change", "least_change_taken_as_resolved": "17%"}}}, "atoms_in_the_cell": {"La": 3, "O": 65, "P": 5, "Si": 19, "Ti": 5}, "density_g_per_cm3": 2.791, "mean_coordination": 4.406, "mean_bond_length_angstrom": 1.774, "formation_energy_ev_per_atom": -2.979, "static_dielectric_constant": 6.075, "refractive_index": 1.62, "tauc_gap_ev": 4.887, "electronic_dielectric_constant": 2.571, "hse06_gap_between_levels_at_gamma_ev": 3.987, "failures": ["It gave no elastic constants. They came out unstable, which this method's noise can cause."], "structure_from_the_learned_potential": {"cubic_cell_side_angstrom": 11.247, "positions_angstrom": {"La": [[4.584, 6.032, 3.737], [4.703, 10.271, 3.2], [8.753, 0.073, 8.771]], "O": [[10.148, 2.574, 8.325], [4.928, 3.96, 10.198], [4.481, 0.888, 7.791], [0.809, 4.729, 3.889], [3.814, 8.227, 4.594], [10.332, 0.969, 3.73], [6.16, 2.053, 0.351], [7.651, 8.739, 1.111], [9.183, 2.271, 10.652], [5.438, 5.788, 6.069], [11.149, 0.634, 1.237], [6.553, 0.767, 6.072], [3.485, 2.8, 0.664], [6.361, 9.792, 4.935], [1.714, 8.351, 5.93], [8.588, 10.907, 5.021], [1.206, 1.693, 10.559], [9.698, 7.34, 1.778], [6.565, 5.206, 8.135], [10.641, 11.043, 9.958], [0.685, 8.54, 1.241], [5.648, 8.453, 10.919], [7.488, 6.072, 1.024], [8.715, 7.281, 10.422], [4.913, 7.653, 2.088], [9.12, 6.618, 7.726], [7.665, 10.001, 7.134], [10.003, 9.867, 2.517], [7.109, 5.228, 3.43], [5.846, 10.444, 1.182], [0.027, 4.085, 10.13], [3.232, 10.298, 5.9], [2.737, 5.225, 2.473], [5.514, 3.072, 6.935], [2.6, 10.008, 2.395], [6.594, 7.578, 8.573], [1.133, 3.672, 7.928], [4.571, 1.303, 3.309], [0.087, 3.024, 5.758], [8.117, 3.54, 1.661], [1.348, 1.209, 7.451], [3.237, 1.843, 5.497], [7.343, 10.288, 10.398], [8.738, 4.625, 9.563], [10.236, 0.981, 6.558], [3.098, 8.451, 0.272], [10.39, 8.212, 6.195], [0.125, 8.028, 3.773], [9.529, 4.263, 4.175], [5.585, 4.302, 1.523], [0.91, 3.736, 1.59], [8.561, 0.687, 1.77], [1.728, 10.526, 11.146], [4.553, 3.854, 4.312], [4.213, 6.203, 11.201], [3.983, 5.955, 8.59], [0.071, 10.335, 5.155], [2.354, 2.832, 3.343], [8.585, 6.543, 5.142], [7.559, 4.195, 5.827], [2.368, 4.505, 10.013], [7.032, 1.544, 8.552], [3.997, 8.196, 7.073], [10.85, 5.602, 6.008], [0.844, 6.134, 8.724]], "P": [[1.018, 4.721, 9.005], [6.616, 9.565, 0.241], [7.25, 10.608, 5.82], [3.229, 8.752, 5.884], [1.763, 4.148, 2.824]], "Si": [[2.055, 9.417, 1.032], [9.757, 3.426, 9.654], [10.028, 0.223, 2.309], [10.929, 4.352, 4.997], [9.744, 6.757, 6.275], [10.133, 0.209, 5.153], [8.445, 7.358, 0.748], [3.94, 5.217, 9.981], [6.239, 4.479, 6.722], [7.107, 4.77, 1.857], [4.466, 7.691, 0.56], [0.477, 0.262, 10.991], [0.074, 2.222, 7.191], [3.838, 2.461, 4.086], [5.932, 1.571, 7.426], [10.763, 8.45, 2.318], [5.047, 3.212, 0.397], [8.196, 5.054, 4.631], [0.29, 8.751, 5.211]], "Ti": [[5.281, 6.857, 7.681], [7.942, 2.006, 0.738], [2.98, 0.728, 6.794], [1.8, 3.116, 0.088], [7.995, 6.297, 9.022]]}}, "structure_relaxed_by_dft": {"cubic_cell_side_angstrom": 11.236, "positions_angstrom": {"La": [[4.601, 6.038, 3.682], [4.668, 10.283, 3.259], [8.782, 0.101, 8.769]], "O": [[10.149, 2.599, 8.313], [4.865, 3.928, 10.163], [4.471, 0.884, 7.816], [0.833, 4.756, 3.902], [3.794, 8.196, 4.603], [10.335, 0.971, 3.739], [6.068, 2.014, 0.332], [7.685, 8.733, 1.099], [9.163, 2.208, 10.614], [5.464, 5.785, 6.029], [11.136, 0.637, 1.232], [6.52, 0.742, 6.075], [3.416, 2.834, 0.676], [6.375, 9.754, 4.951], [1.701, 8.341, 5.946], [8.58, 10.908, 5.055], [1.181, 1.705, 10.532], [9.703, 7.318, 1.77], [6.556, 5.168, 8.109], [10.657, 10.992, 9.949], [0.685, 8.527, 1.212], [5.666, 8.65, 10.913], [7.494, 6.05, 0.992], [8.722, 7.276, 10.386], [4.949, 7.643, 2.025], [9.017, 6.602, 7.682], [7.65, 9.999, 7.162], [10.012, 9.858, 2.521], [7.13, 5.133, 3.373], [5.951, 10.492, 1.346], [0.007, 4.079, 10.153], [3.241, 10.275, 5.895], [2.735, 5.221, 2.44], [5.491, 3.056, 6.906], [2.603, 9.942, 2.404], [6.497, 7.505, 8.666], [1.162, 3.679, 7.975], [4.556, 1.323, 3.308], [0.164, 3.024, 5.768], [8.069, 3.469, 1.517], [1.366, 1.207, 7.493], [3.238, 1.843, 5.515], [7.418, 10.488, 10.554], [8.704, 4.603, 9.584], [10.249, 1.002, 6.566], [3.101, 8.425, 0.238], [10.355, 8.18, 6.171], [0.148, 8.018, 3.764], [9.553, 4.201, 4.163], [5.554, 4.312, 1.475], [0.88, 3.732, 1.616], [8.548, 0.697, 1.804], [1.763, 10.541, 11.159], [4.537, 3.876, 4.313], [4.368, 6.292, 11.012], [3.932, 5.837, 8.455], [0.068, 10.32, 5.175], [2.342, 2.849, 3.36], [8.575, 6.494, 5.082], [7.556, 4.153, 5.798], [2.33, 4.592, 10.056], [7.04, 1.568, 8.54], [3.972, 8.177, 7.081], [10.815, 5.571, 6.026], [0.738, 6.14, 8.729]], "P": [[0.989, 4.746, 9.026], [6.674, 9.664, 0.333], [7.242, 10.587, 5.838], [3.213, 8.731, 5.889], [1.759, 4.158, 2.826]], "Si": [[2.065, 9.387, 1.019], [9.732, 3.406, 9.663], [10.023, 0.229, 2.316], [10.944, 4.334, 4.999], [9.699, 6.727, 6.252], [10.128, 0.217, 5.164], [8.457, 7.341, 0.729], [3.935, 5.222, 9.913], [6.234, 4.455, 6.686], [7.104, 4.72, 1.787], [4.523, 7.748, 0.491], [0.491, 0.261, 10.985], [0.108, 2.234, 7.206], [3.824, 2.477, 4.098], [5.922, 1.567, 7.425], [10.764, 8.436, 2.308], [4.986, 3.198, 0.384], [8.204, 4.988, 4.588], [0.281, 8.733, 5.21]], "Ti": [[5.248, 6.821, 7.653], [7.865, 1.887, 0.66], [2.984, 0.723, 6.81], [1.737, 3.148, 0.084], [7.953, 6.261, 9.027]]}}, "run_times": ["melt and quench on the learned potential PET-MAD-S 1.6 (with VASP's single points, to correct its pressure), 6 runs (97 to 103 atoms): 6,546 to 9,754 s each on 4 vCPUs (AMD EPYC).", "r²SCAN+rVV10 relaxation in VASP, 6 runs (97 to 103 atoms): 338 to 1,916 s each on 16 vCPUs (AMD EPYC, Intel Xeon).", "r²SCAN response to a field in VASP, 4 runs (97 to 103 atoms): 1,600 to 3,538 s each on 16 vCPUs (AMD EPYC, Intel Xeon).", "r²SCAN+rVV10 force constants in VASP, 4 runs (97 to 103 atoms): 842 to 1,169 s each on 16 vCPUs (AMD EPYC).", "r²SCAN+rVV10 elastic constants in VASP, 5 runs (97 to 103 atoms): 913 to 1,386 s each on 16 vCPUs (AMD EPYC, Intel Xeon).", "HSE06 levels in VASP, 4 runs (97 to 103 atoms): 236 to 263 s each on 16 vCPUs (AMD EPYC, Intel Xeon).", "r²SCAN optical spectrum in VASP, 4 runs (97 to 103 atoms): 531 to 3,849 s each on 16 vCPUs (AMD EPYC, Intel Xeon).", "r²SCAN response to a field in VASP (again, by damped steps, as the Born charges had missed their sum rule) (97 atoms): 1,914 s on 16 vCPUs (Intel Xeon).", "r²SCAN+rVV10 elastic constants in VASP, with no result: 1,666 s on 16 vCPUs (AMD EPYC).", "r²SCAN response to a field in VASP (again, by damped steps, as the Born charges had missed their sum rule), with no result: 5,177 s on 16 vCPUs (AMD EPYC)."]}